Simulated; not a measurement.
{"material": "amorphous Si₀.₉Nd₀.₁O₁.₉₅ on GaN", "family": "amorphous insulators on GaN and silicon carbide", "design": {"channel": "GaN", "host": "Si", "guest": "Nd", "share": 0.1, "nitrogen": 0}, "what": "one cell of amorphous Si₀.₉Nd₀.₁O₁.₉₅", "formula": "Nd4O76Si35", "method": "Quenched from the melt with the learned potential PET-MAD, which also gave the vibrations, and relaxed with its cell in r²SCAN (our DFT code). The gap with vibrations is from one snapshot, so its difference from the gap at rest is noisy. A gap is at Γ. It passes over one filled level for every 20 anions, and up to as many empty ones that are spread over fewer than ten atoms. The optical permittivity is from r²SCAN in VASP.", "check_against_measurements": {"summary": "Barriers for holes were compared with 18 photoemission values from three groups, mostly of simple oxides on GaN. A change of insulator within one group's values was 0.63 eV off, against 1.03 eV for predicting no change, but among the metal oxides alone it was hardly better than predicting no change. Barriers for electrons failed the same check (1.6 eV off, no better than no change), and oxynitrides, the interface's own dipole and the other properties are unchecked.", "properties": {"barrier for holes": {"bar": "missed, with an error in a change of 0.63 eV, where 0.5 was allowed and predicting no change gives 1.03", "least_change_taken_as_resolved": "0.65 eV"}}, "failed": {"barrier for electrons": "an error in a change of 1.63 eV, against a bar of 0.50 and 1.60 for predicting no change"}}, "known_limit": "Against 12 measured cases on GaN and SiC, ten of this method's conduction edges were within about 0.8 eV, as often high as low. MgO's was about 3 eV too low, and that of an oxide of Al and Ti 1.5 eV too high. So a change in the barrier for electrons between insulators was no better than predicting none. Where our DFT code holds a lanthanide's 4f shell in the core, it uses pslibrary's PAW files with an added f projector. That projector was set by agreement with VASP, so a repeat in VASP isn't wholly independent.", "caveats": ["The learned potential treated Nd as La. DFT has Nd with its 4f shell in the core, so the edges leave out any 4f levels.", "By our own rule, a cell is partly crystallised if its cations' strongest Bragg peak is over half a perfect crystal's. Glassy ones have 0.15 to 0.4 of it, and some lie between.", "The hybrid's gaps of these glasses can miss those of real films by about 2 eV either way. Silica's is 9.9 eV against a measured 8.9 (Afanas'ev and Stesmans, 2000), and MgO's barriers on GaN are 2.3 eV for holes and 0.1 for electrons, against a measured 1.2 and 2.8 (Supardan and colleagues, 2019)."], "quench_ps": 13.8, "partly_crystallised": false, "density_g_cm3": 2.686, "optical_permittivity_zz": 2.279, "gap_ev": {"r2scan": 5.248, "hse06": 6.308, "dielectric_dependent_pbe0": 8.916, "dielectric_dependent_pbe0_with_vibrations": 8.693}, "cations": {"Nd": {"anions_around": 6.0, "median_bond_angstrom": 2.468}, "Si": {"anions_around": 4.0, "median_bond_angstrom": 1.62}}, "largest_force_left_ev_angstrom": 0.042, "structure_from_learned_potential": {"lattice_angstrom": [[12.026, 0.0, 0.0], [0.0, 12.026, 0.0], [0.0, 0.0, 12.026]], "sites_fractional": [["O", 0.8185, 0.0692, 0.0767], ["Si", 0.1096, 0.6075, 0.4276], ["Si", 0.0432, 0.0253, 0.7288], ["O", 0.3086, 0.1962, 0.2608], ["O", 0.6378, 0.4015, 0.5061], ["O", 0.521, 0.222, 0.5071], ["O", 0.424, 0.9413, 0.7205], ["Si", 0.936, 0.8202, 0.1116], ["O", 0.4171, 0.8638, 0.1465], ["O", 0.1426, 0.2993, 0.3674], ["O", 0.848, 0.8133, 0.7886], ["O", 0.0582, 0.1534, 0.4878], ["O", 0.6148, 0.3511, 0.887], ["O", 0.6839, 0.8914, 0.902], ["O", 0.4985, 0.0233, 0.9439], ["Si", 0.6774, 0.5265, 0.4902], ["O", 0.1112, 0.6578, 0.5561], ["O", 0.1463, 0.062, 0.2], ["O", 0.0006, 0.3455, 0.8022], ["O", 0.0179, 0.6942, 0.8773], ["Si", 0.928, 0.3525, 0.2555], ["Si", 0.9882, 0.0407, 0.4773], ["Si", 0.7501, 0.9813, 0.1526], ["O", 0.5292, 0.3592, 0.3225], ["Si", 0.8231, 0.2026, 0.0693], ["O", 0.1963, 0.2876, 0.7496], ["Si", 0.4116, 0.1225, 0.9681], ["Si", 0.8637, 0.5649, 0.3432], ["Si", 0.3939, 0.7785, 0.0422], ["O", 0.3911, 0.736, 0.3199], ["O", 0.183, 0.6728, 0.337], ["O", 0.674, 0.8041, 0.4201], ["O", 0.8216, 0.8686, 0.1658], ["O", 0.7979, 0.2744, 0.7938], ["O", 0.4803, 0.2305, 0.0085], ["Nd", 0.2063, 0.6504, 0.949], ["O", 0.506, 0.8049, 0.9692], ["O", 0.8086, 0.5273, 0.4591], ["O", 0.1767, 0.4955, 0.4719], ["Si", 0.5901, 0.9092, 0.441], ["O", 0.0399, 0.3958, 0.1923], ["Si", 0.9202, 0.2394, 0.8358], ["O", 0.3251, 0.5739, 0.6153], ["O", 0.3231, 0.0905, 0.0658], ["Nd", 0.9516, 0.5342, 0.009], ["O", 0.6304, 0.9513, 0.0996], ["O", 0.2269, 0.8822, 0.2932], ["O", 0.5836, 0.7318, 0.2313], ["Si", 0.593, 0.3018, 0.4239], ["Si", 0.2665, 0.1744, 0.7486], ["Si", 0.5858, 0.3148, 0.0138], ["Nd", 0.2944, 0.9567, 0.5832], ["O", 0.5127, 0.536, 0.7394], ["O", 0.6148, 0.5879, 0.3827], ["O", 0.463, 0.7313, 0.6827], ["Si", 0.1945, 0.5547, 0.5963], ["O", 0.735, 0.0404, 0.2717], ["Si", 0.6402, 0.5772, 0.7241], ["Si", 0.9632, 0.8166, 0.8615], ["O", 0.9919, 0.5892, 0.3694], ["O", 0.7221, 0.473, 0.742], ["O", 0.6984, 0.2488, 0.0555], ["O", 0.1744, 0.0717, 0.7248], ["O", 0.9416, 0.8674, 0.9849], ["O", 0.1385, 0.491, 0.7022], ["Si", 0.3902, 0.196, 0.5122], ["Si", 0.7395, 0.0935, 0.3945], ["O", 0.7008, 0.222, 0.3915], ["O", 0.1603, 0.4772, 0.0439], ["O", 0.8621, 0.073, 0.4481], ["O", 0.2717, 0.8008, 0.4922], ["O", 0.6773, 0.679, 0.8054], ["Si", 0.4773, 0.8181, 0.254], ["O", 0.0416, 0.9111, 0.799], ["Si", 0.2713, 0.3028, 0.3337], ["O", 0.0385, 0.8716, 0.1828], ["Si", 0.0949, 0.3634, 0.7069], ["O", 0.9423, 0.6865, 0.1093], ["O", 0.3856, 0.6497, 0.0833], ["Si", 0.1136, 0.9469, 0.2629], ["O", 0.6436, 0.8614, 0.6955], ["O", 0.268, 0.4059, 0.237], ["O", 0.3354, 0.3063, 0.4506], ["O", 0.1812, 0.2569, 0.0992], ["O", 0.5544, 0.4202, 0.0883], ["Si", 0.2681, 0.7748, 0.3642], ["O", 0.8743, 0.2544, 0.1837], ["O", 0.5013, 0.8812, 0.5358], ["Si", 0.7364, 0.3867, 0.843], ["O", 0.3488, 0.1833, 0.643], ["Si", 0.1658, 0.3853, 0.1395], ["O", 0.8535, 0.4664, 0.2497], ["O", 0.6567, 0.0199, 0.471], ["O", 0.28, 0.8127, 0.9832], ["O", 0.9673, 0.1264, 0.7777], ["O", 0.0454, 0.9669, 0.3802], ["Si", 0.5766, 0.9191, 0.979], ["Si", 0.2409, 0.1471, 0.1546], ["Si", 0.4055, 0.6159, 0.7182], ["Si", 0.0482, 0.2828, 0.4593], ["O", 0.3356, 0.1522, 0.8595], ["Nd", 0.4676, 0.5118, 0.2159], ["O", 0.7951, 0.6707, 0.2957], ["O", 0.8106, 0.4459, 0.9386], ["O", 0.3507, 0.0815, 0.4597], ["O", 0.9133, 0.2296, 0.9705], ["O", 0.9403, 0.3192, 0.3858], ["O", 0.3273, 0.6201, 0.8229], ["Si", 0.5107, 0.8559, 0.6702], ["Si", 0.714, 0.8099, 0.7988], ["O", 0.6574, 0.6086, 0.5936], ["O", 0.0082, 0.9882, 0.6017], ["Si", 0.6701, 0.7034, 0.332], ["O", 0.5192, 0.9212, 0.3273], ["O", 0.0492, 0.3381, 0.5822]]}, "structure_after_r2scan": {"lattice_angstrom": [[11.961, 0.156, -0.312], [0.156, 11.95, 0.075], [-0.312, 0.075, 12.018]], "sites_fractional": [["O", 0.8191, 0.0663, 0.0772], ["Si", 0.0991, 0.6139, 0.4242], ["Si", 0.0468, 0.0186, 0.7266], ["O", 0.3172, 0.2033, 0.2658], ["O", 0.6477, 0.405, 0.5097], ["O", 0.526, 0.2328, 0.5269], ["O", 0.4154, 0.9464, 0.7076], ["Si", 0.9472, 0.8222, 0.1171], ["O", 0.3856, 0.8585, 0.1455], ["O", 0.146, 0.2971, 0.3639], ["O", 0.8454, 0.8122, 0.7943], ["O", 0.0625, 0.152, 0.4854], ["O", 0.6162, 0.3652, 0.8872], ["O", 0.6803, 0.8764, 0.9123], ["O", 0.4971, 0.0139, 0.9523], ["Si", 0.6851, 0.5288, 0.4863], ["O", 0.0972, 0.6579, 0.5544], ["O", 0.1538, 0.0689, 0.2021], ["O", 0.996, 0.3399, 0.7922], ["O", 0.0218, 0.6899, 0.8864], ["Si", 0.9302, 0.3556, 0.2456], ["Si", 0.9869, 0.043, 0.4746], ["Si", 0.7575, 0.982, 0.1589], ["O", 0.5142, 0.365, 0.3356], ["Si", 0.8326, 0.1989, 0.0623], ["O", 0.1941, 0.2822, 0.7515], ["Si", 0.417, 0.1209, 0.9745], ["Si", 0.8566, 0.5667, 0.3275], ["Si", 0.3834, 0.7734, 0.0388], ["O", 0.3818, 0.7372, 0.3314], ["O", 0.1716, 0.6884, 0.3443], ["O", 0.6682, 0.8053, 0.4119], ["O", 0.8401, 0.8746, 0.1782], ["O", 0.7932, 0.2684, 0.7977], ["O", 0.4911, 0.2282, 0.0026], ["Nd", 0.2187, 0.6331, 0.9301], ["O", 0.506, 0.7954, 0.9897], ["O", 0.8117, 0.5267, 0.4452], ["O", 0.1696, 0.4989, 0.468], ["Si", 0.5807, 0.9096, 0.4363], ["O", 0.039, 0.4063, 0.1863], ["Si", 0.9212, 0.233, 0.831], ["O", 0.3175, 0.5761, 0.6148], ["O", 0.3322, 0.0982, 0.074], ["Nd", 0.9565, 0.5421, 0.0155], ["O", 0.6371, 0.9417, 0.1093], ["O", 0.23, 0.8998, 0.3252], ["O", 0.561, 0.7311, 0.228], ["Si", 0.5895, 0.3066, 0.4348], ["Si", 0.2671, 0.1684, 0.7504], ["Si", 0.5905, 0.3186, 0.0108], ["Nd", 0.285, 0.9699, 0.5705], ["O", 0.5241, 0.5314, 0.7105], ["O", 0.6093, 0.5886, 0.3801], ["O", 0.4573, 0.7324, 0.6904], ["Si", 0.1868, 0.5545, 0.5946], ["O", 0.7384, 0.0454, 0.2738], ["Si", 0.6505, 0.5759, 0.7149], ["Si", 0.9649, 0.815, 0.867], ["O", 0.9846, 0.596, 0.3543], ["O", 0.7346, 0.4718, 0.7422], ["O", 0.7084, 0.2524, 0.0487], ["O", 0.1781, 0.0636, 0.7243], ["O", 0.9444, 0.8672, 0.9883], ["O", 0.1362, 0.4888, 0.701], ["Si", 0.3964, 0.2003, 0.5224], ["Si", 0.7336, 0.0945, 0.3972], ["O", 0.6906, 0.2231, 0.3939], ["O", 0.1559, 0.4832, 0.0408], ["O", 0.8573, 0.0783, 0.4592], ["O", 0.2722, 0.7959, 0.5135], ["O", 0.6781, 0.6747, 0.8036], ["Si", 0.455, 0.8187, 0.2551], ["O", 0.0406, 0.9059, 0.8005], ["Si", 0.276, 0.3082, 0.3381], ["O", 0.0584, 0.8725, 0.1803], ["Si", 0.0916, 0.3608, 0.7039], ["O", 0.9464, 0.6886, 0.1209], ["O", 0.3711, 0.6438, 0.0823], ["Si", 0.1172, 0.9562, 0.2663], ["O", 0.6353, 0.8641, 0.7016], ["O", 0.2671, 0.4137, 0.2406], ["O", 0.3349, 0.3118, 0.4608], ["O", 0.1833, 0.2638, 0.1002], ["O", 0.5552, 0.4168, 0.092], ["Si", 0.2643, 0.7784, 0.3841], ["O", 0.889, 0.2509, 0.1759], ["O", 0.4982, 0.8747, 0.5304], ["Si", 0.7415, 0.3864, 0.8472], ["O", 0.3452, 0.1799, 0.646], ["Si", 0.1656, 0.3918, 0.1397], ["O", 0.848, 0.4674, 0.2349], ["O", 0.6499, 0.0187, 0.4661], ["O", 0.2787, 0.803, 0.9559], ["O", 0.9688, 0.1217, 0.7684], ["O", 0.0326, 0.9765, 0.3689], ["Si", 0.5778, 0.9078, 0.99], ["Si", 0.2479, 0.1529, 0.159], ["Si", 0.4112, 0.6091, 0.7134], ["Si", 0.0527, 0.283, 0.4537], ["O", 0.3361, 0.1477, 0.8646], ["Nd", 0.469, 0.5119, 0.2146], ["O", 0.7773, 0.6698, 0.2799], ["O", 0.8224, 0.4375, 0.9439], ["O", 0.3669, 0.0877, 0.4607], ["O", 0.9233, 0.2137, 0.9656], ["O", 0.9429, 0.3232, 0.377], ["O", 0.3524, 0.5909, 0.826], ["Si", 0.5022, 0.8556, 0.6663], ["Si", 0.711, 0.8064, 0.8033], ["O", 0.6768, 0.6139, 0.5884], ["O", 0.0182, 0.9822, 0.5963], ["Si", 0.6576, 0.7045, 0.3256], ["O", 0.5032, 0.9239, 0.322], ["O", 0.0512, 0.3385, 0.5755]]}, "run_times": ["r²SCAN and HSE06 on the channel's crystal in our DFT code (4 atoms): 11 s on 16 vCPUs (Intel Xeon).", "melt, quench and vibrations of the glass with PET-MAD, 6 runs (115 atoms): 2,037 to 2,309 s each on 4 vCPUs (AMD EPYC).", "r²SCAN relaxation of the glass in our DFT code, 6 runs (115 atoms): 289 to 580 s each on 16 vCPUs (Intel Xeon).", "levels of the glass in our DFT code, once with HSE06 and twice with dielectric-dependent PBE0, 6 runs (115 atoms): 316 to 948 s each on 16 vCPUs (Intel Xeon).", "melt and quench of the insulator on the channel with PET-MAD, 10 runs (295 atoms): 845 to 1,666 s each on 16 vCPUs (AMD EPYC, Intel Xeon).", "r²SCAN relaxation of the stack in our DFT code, 10 runs (385 atoms): 523 to 1,460 s each on 16 vCPUs (Intel Xeon)."]}